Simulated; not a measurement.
{"formula": "AgPd2Br6", "space_group": "C2/c", "property": "orbital make-up of the electronic states", "method": {"name": "r²SCAN+rVV10, with Löwdin's projections of the states", "program": "our DFT code", "known_error": "In our tests on 61 crystals, our DFT code and VASP agreed within 0.05 eV on a centre and 1 point on a share nine times in ten, but another choice of orbitals often changes a share by 10 to 60% of itself, and typically moves a centre by 0.1 eV, or by 0.3 for an early metal's d and 0.7 for a metal's p."}, "notes": ["Our DFT code projects the states on free atoms' orbitals, made orthogonal by Löwdin's method, and our own script averages over energy, so counts and shares are approximate.", "A shell's centre is the mean energy of the middle 80% of its filled states, over all its element's atoms, and its marks are the means around their 10% and 90% points. Its count includes its share of the bonds, so a formally empty shell has one too.", "Energies are from the valence-band top, and states are counted down to −12 eV, or −17 for Br 4p. A shell may have gaps between its marks, so its centre is a mean and needn't be a level. Weight in a distant band can pull a mark far out, and the centre too.", "The shares of the highest filled and the lowest empty state are means over any states that are degenerate with them. Those within 0.3 eV can differ, since a flatter band nearby can outweigh that state.", "The rest of the states lies in shells that aren't named, such as most elements' outer s, or in no orbital, as between the atoms. Most metals' empty p shells aren't projected on, so their neighbours' counts and shares take in part of that weight.", "These states are calculated without spin–orbit coupling, which would split Br 4p.", "The remaining notes are on the crystal's structure and ground state.", "r²SCAN+rVV10 can choose the wrong magnetic order, or give one to a crystal that really has none."], "caution": "The crystal's structure or ground state is in some doubt; see the notes after the results.", "values": {"filled_shells": {"Ag 4d": {"electrons_per_atom": 9.7, "centre_eV": -3.78, "lower_mark_eV": -5.1, "upper_mark_eV": -2.2}, "Pd 4d": {"electrons_per_atom": 8.9, "centre_eV": -2.43, "lower_mark_eV": -4.8, "upper_mark_eV": -0.8}, "Br 4p": {"electrons_per_atom": 5.3, "centre_eV": -2.87, "lower_mark_eV": -5.1, "upper_mark_eV": -0.9}}, "shares_within_0.3_eV_of_the_valence_band_top_percent": {"Br 4p": 58, "Pd 4d": 26, "Ag 4d": 14, "the rest": 2}, "shares_within_0.3_eV_of_the_conduction_band_bottom_percent": {"Br 4p": 60, "Pd 4d": 21, "Ag 4d": 18, "the rest": 2}, "shares_of_the_highest_filled_state_percent": {"Br 4p": 61, "Pd 4d": 23, "Ag 4d": 14, "the rest": 2}, "shares_of_the_lowest_empty_state_percent": {"Br 4p": 59, "Pd 4d": 22, "Ag 4d": 17, "the rest": 2}}, "structure": {"cell": {"a": 14.444, "b": 10.781, "c": 7.052, "beta": 120.76}, "sites": [["Ag", "4e", 0, -0.0106, 0.25], ["Pd", "8f", 0.2483, 0.0848, 0.3672], ["Br", "8f", 0.1292, 0.1844, 0.0112], ["Br", "8f", 0.1323, 0.1661, 0.4973], ["Br", "8f", 0.133, 0.5082, 0.2653]], "relaxed_in": "r²SCAN+rVV10", "starting_structure": "a calculated one from the Alexandria database"}, "ground_state": {"method": "r²SCAN+rVV10", "program": "our DFT code", "energy_above_hull_meV_per_atom": 47, "magnetic_order": "antiferromagnetic"}, "notes_on_the_results": {"notes": ["The remaining notes are on the crystal's structure and ground state.", "The crystal's relaxation moved far from the starting structure.", "In r²SCAN+rVV10, a gap as narrow as this crystal's is often half the real one, or less."]}, "run_times": {"this_property": ["Our DFT code, r²SCAN+rVV10 single point with density of states (36 atoms, 36 k-points, 240-point k-mesh for the density of states, spin-polarised): 8.0 min on 16 vCPUs (Intel Xeon)."]}}